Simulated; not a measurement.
{"formula": "Y6P2TeSe3", "space_group": "C2/m", "property": "orbital make-up of the electronic states", "method": {"name": "r²SCAN, with Löwdin's projections of the states", "program": "our DFT code", "known_error": "In our tests on 61 crystals, our DFT code and VASP agreed within 0.05 eV on a centre and 1 point on a share nine times in ten, but another choice of orbitals often changes a share by 10 to 60% of itself, and typically moves a centre by 0.1 eV, or by 0.3 for an early metal's d and 0.7 for a metal's p."}, "notes": ["Our DFT code projects the states on free atoms' orbitals, made orthogonal by Löwdin's method, and our own script averages over energy, so counts and shares are approximate.", "A shell's centre is the mean energy of the middle 80% of its filled states, over all its element's atoms, and its marks are the means around their 10% and 90% points. Its count includes its share of the bonds, so a formally empty shell has one too.", "Energies are from the Fermi level, and states are counted down to −17 eV. A shell may have gaps between its marks, so its centre is a mean and needn't be a level. Weight in a distant band can pull a mark far out, and the centre too.", "Densities of states are of both spins, and are converged to about 5%, except beside narrow peaks and in dips. Those at the Fermi level are averaged over about 0.1 eV, so beside a steep edge they take in its tail.", "The rest of the states lies in shells that aren't named, such as most elements' outer s, or in no orbital, as between the atoms. Most metals' empty p shells aren't projected on, so their neighbours' counts and shares take in part of that weight.", "The d shell of Y is wide enough to take in part of the neighbours' states, so its weight in the filled states and at the Fermi level can be too high.", "These states are calculated without spin–orbit coupling, which would split Se 4p and Te 5p."], "structure": {"cell": {"a": 17.898, "b": 4.089, "c": 8.269, "beta": 103.05}, "sites": [["Y", "4i", 0.1731, 0, 0.572], ["Y", "4i", 0.1752, 0, 0.1139], ["Y", "4i", 0.4889, 0, 0.7257], ["P", "4i", 0.3318, 0, 0.663], ["Te", "2a", 0, 0, 0], ["Se", "2c", 0, 0, 0.5], ["Se", "4i", 0.3384, 0, 0.1637]], "relaxed_in": "r²SCAN", "starting_structure": "a calculated one from the Alexandria database"}, "values": {"filled_shells": {"Y 4d": {"electrons_per_atom": 2.1, "centre_eV": null, "lower_mark_eV": null, "upper_mark_eV": -0.4}, "P 3p": {"electrons_per_atom": 3.9, "centre_eV": -3.59, "lower_mark_eV": -4.8, "upper_mark_eV": -3.0}, "Te 5s": {"electrons_per_atom": 1.6, "centre_eV": -12.95, "lower_mark_eV": -13.1, "upper_mark_eV": -12.5}, "Te 5p": {"electrons_per_atom": 4.5, "centre_eV": -4.52, "lower_mark_eV": -5.9, "upper_mark_eV": -3.3}, "Se 4p": {"electrons_per_atom": 4.7, "centre_eV": -4.88, "lower_mark_eV": -6.0, "upper_mark_eV": -3.6}}, "states_at_the_fermi_level_per_eV_per_atom": 0.28, "mean_states_per_eV_per_atom_in_ranges_from_the_fermi_level": {"−1.5 to 0 eV": 0.22, "−0.3 to 0 eV": 0.25, "0 to 0.3 eV": 0.4, "0 to 1.5 eV": 0.6}, "shares_at_the_fermi_level_percent": {"Y 4d": 85, "Se 4p": 4, "P 3p": 2, "Te 5p": 2, "the rest": 7}, "states_at_the_fermi_level_per_eV_per_atom_of_its_element": {"Y 4d": 0.47, "P 3p": 0.036, "Te 5s": 0.004, "Te 5p": 0.05, "Se 4p": 0.048}}, "ground_state": {"method": "r²SCAN", "program": "our DFT code", "energy_above_hull_meV_per_atom": 27, "magnetic_order": "none"}, "notes_on_the_results": {"notes": ["Part of Y 4d lies far down, among the s bands, which pull its lower mark down to −9.8 eV, and can pull its centre too, which comes out at −3.72 eV, so neither is given as a value.", "Within 1.5 eV of the Fermi level the density of states, per eV and atom and averaged over about 0.1 eV, is highest (0.90) at the upper end of that range. Within 1.5 eV of the Fermi level it is lowest (0.062) at the lower end of that range."]}, "run_times": {"this_property": ["Our DFT code, r²SCAN single point with density of states (12 atoms, 405 k-points, 2,312-point k-mesh for the density of states): 83 s on 16 vCPUs (AMD EPYC)."]}}